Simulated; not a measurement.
{"material": "amorphous Ca₀.₇Al₀.₃O₀.₉₉N₀.₁₁ on GaN", "family": "amorphous insulators on GaN and silicon carbide", "design": {"channel": "GaN", "host": "Ca", "guest": "Al", "share": 0.3, "nitrogen": 0.1}, "what": "one cell of amorphous Ca₀.₇Al₀.₃O₀.₉₉N₀.₁₁", "formula": "Al16Ca38N6O53", "method": "Quenched from the melt with the learned potential PET-MAD, which also gave the vibrations, and relaxed with its cell in r²SCAN (our DFT code). The gap with vibrations is from one snapshot, so its difference from the gap at rest is noisy. A gap is at Γ. It passes over one filled level for every 20 anions, and up to as many empty ones that are spread over fewer than ten atoms. The optical permittivity is from r²SCAN in VASP.", "check_against_measurements": {"summary": "Barriers for holes were compared with 18 photoemission values from three groups, mostly of simple oxides on GaN. A change of insulator within one group's values was 0.63 eV off, against 1.03 eV for predicting no change, but among the metal oxides alone it was hardly better than predicting no change. Barriers for electrons failed the same check (1.6 eV off, no better than no change), and oxynitrides, the interface's own dipole and the other properties are unchecked.", "properties": {"barrier for holes": {"bar": "missed, with an error in a change of 0.63 eV, where 0.5 was allowed and predicting no change gives 1.03", "least_change_taken_as_resolved": "0.65 eV"}}, "failed": {"barrier for electrons": "an error in a change of 1.63 eV, against a bar of 0.50 and 1.60 for predicting no change"}}, "known_limit": "Against 12 measured cases on GaN and SiC, ten of this method's conduction edges were within about 0.8 eV, as often high as low. MgO's was about 3 eV too low, and that of an oxide of Al and Ti 1.5 eV too high. So a change in the barrier for electrons between insulators was no better than predicting none.", "caveats": ["By our own rule, a cell is partly crystallised if its cations' strongest Bragg peak is over half a perfect crystal's. Glassy ones have 0.15 to 0.4 of it, and some lie between.", "The hybrid's gaps of these glasses can miss those of real films by about 2 eV either way. Silica's is 9.9 eV against a measured 8.9 (Afanas'ev and Stesmans, 2000), and MgO's barriers on GaN are 2.3 eV for holes and 0.1 for electrons, against a measured 1.2 and 2.8 (Supardan and colleagues, 2019)."], "quench_ps": 13.8, "partly_crystallised": false, "gap_ev": {"r2scan": 2.546, "hse06": 3.411, "dielectric_dependent_pbe0": 4.623, "dielectric_dependent_pbe0_with_vibrations": 4.531}, "cations": {"Al": {"anions_around": 4.0, "median_bond_angstrom": 1.784}, "Ca": {"anions_around": 5.395, "median_bond_angstrom": 2.366}}, "largest_force_left_ev_angstrom": 0.038, "structure_from_learned_potential": {"lattice_angstrom": [[11.923, 0.0, 0.0], [0.0, 11.923, 0.0], [0.0, 0.0, 11.923]], "sites_fractional": [["O", 0.9183, 0.5864, 0.1568], ["O", 0.7123, 0.5588, 0.0228], ["Ca", 0.2655, 0.2179, 0.6198], ["O", 0.6034, 0.7324, 0.7135], ["Ca", 0.0223, 0.2927, 0.7471], ["Ca", 0.8608, 0.049, 0.3332], ["Al", 0.4878, 0.1099, 0.7156], ["Ca", 0.2103, 0.7534, 0.3304], ["O", 0.168, 0.5476, 0.4678], ["Ca", 0.9688, 0.4878, 0.5305], ["N", 0.0267, 0.7835, 0.4145], ["Ca", 0.8308, 0.4499, 0.9123], ["Ca", 0.0611, 0.6917, 0.0501], ["O", 0.336, 0.3907, 0.5825], ["O", 0.729, 0.3174, 0.792], ["Ca", 0.8017, 0.6997, 0.7631], ["Al", 0.6987, 0.8306, 0.435], ["O", 0.9112, 0.0857, 0.1462], ["O", 0.3275, 0.7637, 0.6384], ["Al", 0.358, 0.2562, 0.3687], ["O", 0.4982, 0.2818, 0.4233], ["Al", 0.0486, 0.9363, 0.4588], ["Ca", 0.1822, 0.4955, 0.2779], ["Ca", 0.3389, 0.7625, 0.1072], ["O", 0.9763, 0.7223, 0.6533], ["O", 0.5795, 0.2731, 0.1777], ["Ca", 0.4147, 0.4879, 0.434], ["Ca", 0.2575, 0.1223, 0.9106], ["O", 0.1627, 0.7294, 0.889], ["O", 0.4637, 0.5371, 0.7961], ["O", 0.673, 0.1402, 0.3514], ["N", 0.6875, 0.1339, 0.9411], ["O", 0.8939, 0.2742, 0.953], ["Al", 0.5503, 0.067, 0.9595], ["O", 0.8626, 0.5058, 0.371], ["O", 0.246, 0.1976, 0.4352], ["O", 0.3257, 0.3734, 0.2885], ["O", 0.201, 0.261, 0.7975], ["O", 0.0487, 0.8833, 0.0183], ["Ca", 0.8102, 0.1259, 0.5885], ["Ca", 0.7648, 0.3195, 0.3831], ["Ca", 0.6938, 0.566, 0.4593], ["Ca", 0.2917, 0.9369, 0.6803], ["Ca", 0.9668, 0.9594, 0.736], ["O", 0.4383, 0.1686, 0.9919], ["O", 0.3942, 0.0745, 0.5999], ["O", 0.1495, 0.9699, 0.8055], ["O", 0.8045, 0.7801, 0.1025], ["Ca", 0.5469, 0.3359, 0.6031], ["O", 0.1986, 0.5359, 0.7058], ["Ca", 0.0178, 0.2414, 0.0944], ["Al", 0.9095, 0.4592, 0.2369], ["Ca", 0.8808, 0.7273, 0.2956], ["O", 0.6047, 0.7365, 0.3698], ["O", 0.2672, 0.9068, 0.2371], ["O", 0.7938, 0.7303, 0.4944], ["O", 0.5685, 0.5184, 0.3221], ["Ca", 0.8578, 0.9342, 0.9996], ["Al", 0.1601, 0.876, 0.9187], ["O", 0.0364, 0.3799, 0.2436], ["Ca", 0.6485, 0.917, 0.7303], ["Ca", 0.3317, 0.4003, 0.7861], ["O", 0.699, 0.5322, 0.7524], ["Al", 0.2025, 0.4558, 0.5796], ["O", 0.6133, 0.8983, 0.5315], ["N", 0.9214, 0.4592, 0.7218], ["O", 0.5106, 0.6877, 0.1541], ["Ca", 0.6342, 0.8398, 0.171], ["O", 0.2897, 0.9245, 0.9803], ["N", 0.5215, 0.946, 0.0534], ["O", 0.6195, 0.1192, 0.6434], ["Ca", 0.3965, 0.3065, 0.1144], ["Al", 0.8249, 0.6454, 0.0513], ["O", 0.3828, 0.6662, 0.3694], ["O", 0.8914, 0.2094, 0.4424], ["Al", 0.7772, 0.4199, 0.6932], ["O", 0.1821, 0.9223, 0.5256], ["N", 0.9176, 0.9521, 0.5456], ["O", 0.4218, 0.7498, 0.9294], ["Ca", 0.4844, 0.7467, 0.5423], ["Ca", 0.2664, 0.0203, 0.3913], ["Al", 0.5101, 0.6525, 0.2949], ["Ca", 0.5339, 0.6044, 0.9689], ["Al", 0.5543, 0.206, 0.3002], ["Al", 0.5705, 0.5891, 0.7096], ["Al", 0.7994, 0.1999, 0.8585], ["O", 0.4197, 0.1357, 0.2936], ["O", 0.1008, 0.3462, 0.5685], ["O", 0.7629, 0.8878, 0.3176], ["Ca", 0.6287, 0.453, 0.1575], ["Al", 0.9217, 0.7948, 0.5337], ["O", 0.8917, 0.1406, 0.7564], ["O", 0.4536, 0.2518, 0.7483], ["Ca", 0.0659, 0.24, 0.3985], ["O", 0.5374, 0.5536, 0.5694], ["N", 0.4789, 0.9978, 0.8218], ["Ca", 0.0404, 0.603, 0.7881], ["Ca", 0.3223, 0.6691, 0.794], ["Al", 0.435, 0.8949, 0.9328], ["Ca", 0.3655, 0.0367, 0.1321], ["O", 0.4876, 0.4296, 0.019], ["O", 0.8158, 0.8797, 0.8192], ["Ca", 0.0969, 0.9977, 0.1645], ["Ca", 0.5483, 0.0613, 0.4839], ["O", 0.1935, 0.6535, 0.1748], ["O", 0.0686, 0.0399, 0.3535], ["Ca", 0.5625, 0.3021, 0.8997], ["Ca", 0.1583, 0.7182, 0.5705], ["Ca", 0.7548, 0.197, 0.1135], ["O", 0.1881, 0.1482, 0.0885], ["O", 0.8052, 0.3657, 0.1912], ["O", 0.729, 0.3904, 0.5566], ["O", 0.9118, 0.6319, 0.9304]]}, "structure_after_r2scan": {"lattice_angstrom": [[11.685, 0.043, -0.067], [0.043, 12.041, -0.03], [-0.067, -0.03, 11.954]], "sites_fractional": [["O", 0.9138, 0.5809, 0.16], ["O", 0.7052, 0.553, 0.0255], ["Ca", 0.27, 0.2211, 0.6248], ["O", 0.6059, 0.7357, 0.702], ["Ca", 0.0281, 0.2904, 0.7669], ["Ca", 0.8616, 0.0518, 0.3358], ["Al", 0.4966, 0.1099, 0.7153], ["Ca", 0.2127, 0.7632, 0.3297], ["O", 0.1882, 0.5385, 0.4662], ["Ca", 0.9432, 0.4278, 0.5339], ["N", 0.0278, 0.7861, 0.418], ["Ca", 0.8346, 0.4478, 0.9198], ["Ca", 0.0503, 0.7051, 0.0504], ["O", 0.342, 0.3904, 0.5882], ["O", 0.7295, 0.3172, 0.8034], ["Ca", 0.7989, 0.7019, 0.7678], ["Al", 0.6958, 0.8345, 0.4255], ["O", 0.9177, 0.0955, 0.1547], ["O", 0.3249, 0.7611, 0.635], ["Al", 0.3596, 0.2605, 0.3675], ["O", 0.5061, 0.2811, 0.4189], ["Al", 0.0529, 0.9376, 0.459], ["Ca", 0.1766, 0.5005, 0.2754], ["Ca", 0.3351, 0.7592, 0.1005], ["O", 0.9753, 0.7375, 0.6613], ["O", 0.5667, 0.2779, 0.1664], ["Ca", 0.4003, 0.4972, 0.4364], ["Ca", 0.2654, 0.1153, 0.9086], ["O", 0.1609, 0.7311, 0.8963], ["O", 0.4586, 0.5451, 0.7877], ["O", 0.6787, 0.1454, 0.3309], ["N", 0.6993, 0.1287, 0.9489], ["O", 0.9097, 0.2773, 0.9507], ["Al", 0.5602, 0.0592, 0.9587], ["O", 0.8576, 0.5039, 0.3743], ["O", 0.251, 0.2008, 0.4379], ["O", 0.3226, 0.3743, 0.2858], ["O", 0.211, 0.2599, 0.8063], ["O", 0.046, 0.8953, 0.0121], ["Ca", 0.8215, 0.1322, 0.5958], ["Ca", 0.7468, 0.3247, 0.3856], ["Ca", 0.6957, 0.5723, 0.4625], ["Ca", 0.2966, 0.936, 0.6734], ["Ca", 0.9687, 0.9523, 0.7396], ["O", 0.4446, 0.1579, 0.9933], ["O", 0.4002, 0.0778, 0.6], ["O", 0.1562, 0.9667, 0.8018], ["O", 0.81, 0.7761, 0.1001], ["Ca", 0.5372, 0.3517, 0.6061], ["O", 0.1949, 0.5372, 0.7069], ["Ca", 0.0248, 0.2443, 0.0977], ["Al", 0.9023, 0.4566, 0.2407], ["Ca", 0.882, 0.7228, 0.301], ["O", 0.6127, 0.7335, 0.3546], ["O", 0.27, 0.9104, 0.2337], ["O", 0.7915, 0.7396, 0.4932], ["O", 0.5655, 0.516, 0.3266], ["Ca", 0.8446, 0.9388, 0.9956], ["Al", 0.162, 0.8776, 0.9177], ["O", 0.0329, 0.3783, 0.2456], ["Ca", 0.6504, 0.917, 0.7158], ["Ca", 0.3403, 0.4002, 0.8075], ["O", 0.6935, 0.5349, 0.7587], ["Al", 0.2033, 0.4523, 0.5854], ["O", 0.6001, 0.9007, 0.5135], ["N", 0.9212, 0.4536, 0.7285], ["O", 0.5052, 0.6717, 0.1495], ["Ca", 0.6367, 0.8268, 0.1687], ["O", 0.2948, 0.9231, 0.9804], ["N", 0.5335, 0.9386, 0.0498], ["O", 0.6313, 0.1089, 0.6441], ["Ca", 0.3724, 0.2959, 0.1067], ["Al", 0.8202, 0.6395, 0.0538], ["O", 0.3844, 0.674, 0.3686], ["O", 0.8924, 0.2333, 0.4533], ["Al", 0.7719, 0.4213, 0.7051], ["O", 0.1927, 0.9236, 0.5164], ["N", 0.9203, 0.9591, 0.5455], ["O", 0.4252, 0.7481, 0.9246], ["Ca", 0.4804, 0.7489, 0.5353], ["Ca", 0.271, 0.026, 0.3876], ["Al", 0.5093, 0.6484, 0.2923], ["Ca", 0.5238, 0.5932, 0.9628], ["Al", 0.5519, 0.2084, 0.2888], ["Al", 0.5675, 0.5957, 0.7054], ["Al", 0.8072, 0.1996, 0.8652], ["O", 0.4179, 0.1384, 0.2896], ["O", 0.1068, 0.3382, 0.5771], ["O", 0.7652, 0.892, 0.3124], ["Ca", 0.6149, 0.4547, 0.1596], ["Al", 0.9212, 0.8018, 0.5361], ["O", 0.9, 0.1384, 0.7644], ["O", 0.464, 0.2503, 0.7505], ["Ca", 0.0701, 0.2386, 0.3948], ["O", 0.5347, 0.5578, 0.5658], ["N", 0.4853, 0.9962, 0.8201], ["Ca", 0.0358, 0.6029, 0.7863], ["Ca", 0.3161, 0.6711, 0.7909], ["Al", 0.4428, 0.891, 0.9294], ["Ca", 0.375, 0.031, 0.1304], ["O", 0.446, 0.4201, 0.992], ["O", 0.8112, 0.8801, 0.8194], ["Ca", 0.0983, 0.0025, 0.1623], ["Ca", 0.5522, 0.0716, 0.4807], ["O", 0.1861, 0.6614, 0.1758], ["O", 0.0692, 0.042, 0.3541], ["Ca", 0.5635, 0.2905, 0.9114], ["Ca", 0.1547, 0.7069, 0.5661], ["Ca", 0.7527, 0.1949, 0.1263], ["O", 0.2002, 0.1537, 0.0904], ["O", 0.7927, 0.3676, 0.1957], ["O", 0.7298, 0.3949, 0.5649], ["O", 0.9073, 0.6287, 0.9325]]}, "run_times": ["r²SCAN and HSE06 on the channel's crystal in our DFT code (4 atoms): 11 s on 16 vCPUs (Intel Xeon).", "melt, quench and vibrations of the glass with PET-MAD, 6 runs (113 atoms): 2,043 to 2,479 s each on 4 vCPUs (AMD EPYC).", "r²SCAN relaxation of the glass in our DFT code, 6 runs (113 atoms): 117 to 490 s each on 16 vCPUs (Intel Xeon).", "levels of the glass in our DFT code, once with HSE06 and twice with dielectric-dependent PBE0, 6 runs (113 atoms): 355 to 992 s each on 16 vCPUs (Intel Xeon).", "melt and quench of the insulator on the channel with PET-MAD, 10 runs (302 atoms): 998 to 2,071 s each on 16 vCPUs (AMD EPYC, Intel Xeon).", "r²SCAN relaxation of the stack in our DFT code, 10 runs (392 atoms): 447 to 1,604 s each on 16 vCPUs (Intel Xeon)."]}